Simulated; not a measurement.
{"formula": "Sr3Ga2", "space_group": "I4/mmm", "property": "plasma frequency and Fermi velocity", "method": {"name": "r²SCAN+rVV10", "program": "The DFT code and BoltzTraP2 26.3.1", "known_error": "In our tests on 28 metals, its plasma frequencies missed the measured ones by 13% in the median and were mostly too high, most of all in the magnets Fe and FeSn, at 1.7 and 2.6 times the measured."}, "notes": ["BoltzTraP2 interpolated the bands from 1938 irreducible k-points. The sums over the Fermi surface are at 300 K, without spin–orbit coupling, averaged over magnetic domains. The plasma frequency is Drude's, unscreened. All electrons are taken to have one mean free path λ, which isn't calculated. Correlations that make electrons heavier are left out.", "These are the figures of the magnetic order that is given, and can change much with that order."], "caution": "The crystal's structure or ground state is in some doubt; see the notes after the results.", "values": {"plasma_frequency_eV": 2.64, "rms_fermi_velocity_1e5_m_per_s": 4.91, "resistivity_times_mean_free_path_1e-16_ohm_m2": 39.2, "lowest_plasma_frequency_eV": 2.1, "highest_plasma_frequency_eV": 2.87, "resistivity_times_mean_free_path_along_best_axis_1e-16_ohm_m2": 32.7, "resistivity_times_mean_free_path_along_worst_axis_1e-16_ohm_m2": 65.1}, "structure": {"cell": {"a": 3.896, "c": 22.191}, "sites": [["Sr", "2a", 0, 0, 0], ["Sr", "4e", 0, 0, 0.1705], ["Ga", "4e", 0, 0, 0.4113]], "relaxed_in": "r²SCAN+rVV10", "starting_structure": "a calculated one from the Alexandria database"}, "ground_state": {"method": "r²SCAN+rVV10", "program": "dft", "energy_above_hull_meV_per_atom": 68, "magnetic_order": "antiferromagnetic"}, "notes_on_the_results": {"notes": ["The plasma frequency is 2.87 eV in the ab plane and 2.10 along c, with a root mean square of 2.64. On their own k-mesh, these sums have 0.37 states per eV and atom at the Fermi level.", "The resistivity times λ is 32.7 × 10⁻¹⁶ Ω m² in the ab plane and 65.1 along c, with a harmonic mean of 39.2.", "The remaining notes are on the crystal's structure and ground state.", "Another structure of this formula, one built by analogy with a form of Eu₃Ga₂, in space group C2/c, lies 48 meV per atom below the crystal.", "Only some starts reach its moments, and DFT often gives such a metal moments that the real one lacks, so this one's may not be real."]}, "run_times": {"this_property": ["r²SCAN+rVV10 single point with band energies, 10 runs (10 atoms, 400 k-points, spin-polarised): from 30 s (bands at 335 k-points) to 69 s (bands at 320 k-points) on 16 vCPUs, summing to 8.3 min.", "BoltzTraP2, band interpolation and Boltzmann transport, 5 runs (10 atoms): from 6 s (12 bands, 56 irreducible k-points) to 23 s (14 bands, 1,938 irreducible k-points) on 4 vCPUs (AMD EPYC), summing to 52 s.", "Together these used 2.3 vCPU-hours."]}}